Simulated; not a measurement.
{"formula": "KWCl6", "space_group": "C2/c", "property": "effective masses", "method": {"name": "r²SCAN+U+rVV10 without spin–orbit coupling or phonons, as the bare bands' conductivity masses, averaged over each edge's carriers at 300 K", "program": "The DFT code and BoltzTraP2 26.3.1"}, "notes": ["A carrier's mass is the harmonic mean over directions.", "The distance to the next band is the least at one k-point, among the states within 0.1 eV of the edge.", "Spin–orbit coupling on its heavy atoms can change the masses markedly.", "The moments are held in their order, which a real crystal may have lost at 300 K. Another order, even of nearly the same energy, can halve or double a heavy mass.", "Values are capped at 50 mₑ. A heavier mass is only rough, and the interpolation's noise can make it far too light.", "These masses can depend strongly on the U, and with the same U two codes differed by a quarter in one of our tests. Real carriers in such a crystal may hop as small polarons, which are left out.", "Coordinates of k are in the reciprocal axes of the conventional cell.", "The remaining notes are on the crystal's structure and ground state.", "The magnetic orders were compared without spin–orbit coupling, which is strong on W, and can change which is lowest.", "r²SCAN+U+rVV10 can choose the wrong magnetic order, or give one to a crystal that really has none.", "A U can give moments to a compound with one d electron that really has none, as it does the metal SrVO₃, and VO₂, whose ions really pair."], "caution": "Some of these results are doubtful; see the notes after them.", "structure": {"cell": {"a": 9.623, "b": 8.368, "c": 10.903, "beta": 95.78}, "sites": [["K", "4e", 0, 0.5041, 0.25], ["W", "4c", 0.25, 0.25, 0], ["Cl", "8f", 0.0285, 0.1758, 0.9199], ["Cl", "8f", 0.1813, 0.4803, 0.5101], ["Cl", "8f", 0.1899, 0.2024, 0.202]], "relaxed_in": "r²SCAN+U+rVV10 (U = 3 eV on W)", "starting_structure": "a calculated one from the Alexandria database"}, "values": {"electron_mass_mₑ": 2.9, "electron_masses_by_direction_mₑ": {"along a": 1.8, "along b": 2.1, "normal to the ab plane": "over 50"}, "electron_density_of_states_mass_mₑ": 3.3, "effective_density_of_conduction_states_at_300_K_per_cm3": 1.5e+20, "conduction_bottom_at": "Γ", "distance_to_the_next_conduction_band_of_its_spin_eV": 0.12, "hole_mass_mₑ": 15, "hole_masses_by_direction_mₑ": {"along b": 11, "along a": 12, "normal to the ab plane": 45}, "hole_density_of_states_mass_mₑ": 13, "effective_density_of_valence_states_at_300_K_per_cm3": 1.2e+21, "valence_top_at": "zone-boundary point k = (0.5, 0.5, 0)", "distance_to_the_next_valence_band_of_its_spin_eV": 0.8}, "ground_state": {"method": "r²SCAN+U+rVV10", "program": "dft", "energy_above_hull_meV_per_atom": 0, "magnetic_order": "antiferromagnetic"}, "notes_on_the_results": {"notes": ["Electrons, whose edge lies at Γ: 1.82 mₑ along a, 2.06 along b and 130 normal to the ab plane, with a harmonic mean of 2.88. Their density-of-states mass, with all bands and valleys, is 3.26 mₑ. At the edge's own wavevector, the next band of its spin lies 0.27 eV higher. Among the states within 0.1 eV of the edge, that vertical distance falls to about 0.12 eV.", "The remaining notes are on the crystal's structure and ground state.", "The crystal's relaxation moved far from the starting structure.", "The gap in r²SCAN+U+rVV10 may be too narrow, but a U on Mo or W can also open a gap in a crystal that is really a metal."], "on_the_method": {"known_error": "We have no test on magnets or on bands as narrow as its holes', whose masses depend strongly on the functional and the U, and whose real carriers often hop as small polarons."}}, "run_times": {"this_property": ["r²SCAN+U+rVV10 single point with band energies, 6 runs (16 atoms, 96 k-points, spin-polarised): from 22 s (bands at 1 k-point) to 1.9 min (bands at 320 k-points) on 16 vCPUs, summing to 4.6 min.", "BoltzTraP2, band interpolation and Boltzmann transport (16 atoms, 6 bands, 358 irreducible k-points): 5 s on 4 vCPUs (AMD EPYC).", "Together these used 74 vCPU-minutes."]}}